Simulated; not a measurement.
{"formula": "Sc6MgIn", "space_group": "P4/mmm", "property": "surface energy and work function", "of": {"face": "(1 0 1)", "terminations": ["half a plane of ScMg, with 2 Sc at 1.02 Å beneath it as cut", "half a plane of ScMg, with 2 Sc at 1.02 Å beneath it as cut"]}, "method": {"name": "r²SCAN on a slab", "program": "dft", "known_error": "In our r²SCAN tests on four faces of Fe and Ni, work functions were 0.25 to 1.0 eV too low, and Fe's mean surface energy matched measurement; other magnets' are untested."}, "notes": ["The slab was started in the crystal's magnetic order, and no other was tried at the face.", "The surface stress is rough: in our test on one face of a metal, it went from 0.8 to 1.9 N/m with the mesh and the thickness.", "The moments are sizes, for each element's outermost atoms, however deep those lie. Each is within a sphere whose radius is about 0.4 of its atom's shortest bond, so a change in that bond at the face changes the value by that alone.", "The cut leaves half of one plane on each side, and a face that ends in a whole plane can have very different values.", "The slab's two sides end in the same planes, but their atoms may lie differently, so its energy and stress are their means, and any pair of numbers has one for each.", "The slab is bare and stoichiometric. A learned potential (PET-OMat) chose its cut and starting positions, from which r²SCAN relaxed it, with its middle held. A reconstruction may have been missed, and no other thickness was tried.", "The remaining notes are on the crystal's structure and ground state.", "r²SCAN can give a metal moments that are too large, or that the real one lacks, and can choose the wrong order."], "caution": "The crystal's structure or ground state is in some doubt; see the notes after the results.", "structure": {"cell": {"a": 4.545, "c": 9.205}, "sites": [["Sc", "1a", 0, 0, 0], ["Sc", "1b", 0, 0, 0.5], ["Sc", "4i", 0, 0.5, 0.2554], ["Mg", "1c", 0.5, 0.5, 0], ["In", "1d", 0.5, 0.5, 0.5]], "relaxed_in": "r²SCAN", "starting_structure": "a calculated one from the Alexandria database", "slab": {"atoms": 48, "thickness_A": 12.2, "surface_cell": {"a": 4.55, "b": 20.53, "gamma": 90.0}}}, "values": {"mean_surface_energy_J_per_m2": 1.35, "work_function_eV": [3.08, 3.1], "mean_tensile_surface_stress_averaged_over_directions_N_per_m": 1.2, "outer_atoms_move_out_from_slab_middle_A": [{"Mg": -0.12, "Sc": -0.12}, {"Mg": -0.16, "Sc": -0.1}], "moment_within_spheres_of_topmost_atoms_μB": [{"Sc": 0.76}, {"Sc": 0.77}], "their_moment_within_spheres_in_the_crystal_μB": [{"Sc": 0.49}, {"Sc": 0.49}]}, "ground_state": {"method": "r²SCAN", "program": "dft", "energy_above_hull_meV_per_atom": 40, "magnetic_order": "ferromagnetic", "kind_of_order_is_decided_in_this_method": false}, "notes_on_the_results": {"notes": ["The cut breaks 21.4 Sc–Sc (3.20 to 3.27 Å), 12.9 Sc–Mg (3.21 to 3.27 Å) and 8.6 Sc–In (3.20 to 3.21 Å) bonds per nm², for the two new faces together.", "Another cut of this face gives 1.36 J/m², as the mean of its two sides.", "Another cut of this face gives 1.38 J/m².", "The remaining notes are on the crystal's structure and ground state.", "The magnetic order is undecided, since the lowest states are too close to rank with confidence."]}, "run_times": {"this_property": ["The learned potential PET-OMat, first guess at the structure, which DFT may not use (8 atoms): 10 s on 4 vCPUs (Intel Xeon).", "The learned potential PET-OMat, screening and relaxations of candidate slabs, 3 runs (at most 96 atoms): from 31 s (1 face) to 1.8 min (13 faces) on 16 vCPUs (Intel Xeon), summing to 3.1 min.", "r²SCAN relaxation in a fixed cell, 6 runs (spin-polarised, cell with vacuum): from 31 s (16 atoms, 64 k-points, 5 steps) to 8.2 min (48 atoms, 16 k-points, 5 steps) on 16 vCPUs (AMD EPYC), summing to 18 min.", "r²SCAN single point, 11 runs (spin-polarised): from 16 s (8 atoms, 1,152 k-points) to 5.6 min (48 atoms, 36 k-points, cell with vacuum) on 16 vCPUs (AMD EPYC), summing to 20 min.", "Together these used 11 vCPU-hours.", "These runs were for 6 cuts of its faces together."]}}